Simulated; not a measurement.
{"material": "amorphous Co₆₆B₂₈C₆", "nominal_atomic_percent": {"B": 28.0, "C": 6.0, "Co": 66.0}, "how_its_cells_were_made": "The learned potential PET-OMat-S 1.0 cooled 4 melts of about 100 atoms (starting temperature 2200 to 2500 K) at 62 to 68 K/ps, with its pressure corrected to DFT's, to 45% of their starting temperature, and then to 300 K in a few ps. VASP, in r²SCAN at one k-point, with collinear spin from a ferromagnetic start, then relaxed each glass's atoms and volume at 0 K. So fast a quench leaves more disorder than a real glass has, and the composition may really crystallise or unmix.", "cell": "Number 4 of 4. One cell's values scatter about the glass's.", "atoms_in_the_cell": {"B": 28, "C": 6, "Co": 66}, "structure": {"method": "A learned potential's quench, relaxed in r²SCAN by VASP.", "cubic_cell_side_angstrom": 9.643, "positions_angstrom": {"B": [[3.47, 8.79, 3.16], [5.25, 1.71, 1.0], [8.95, 1.26, 8.51], [9.0, 6.66, 5.67], [1.01, 4.76, 0.09], [9.0, 2.65, 5.24], [0.69, 1.65, 0.03], [3.61, 2.34, 8.08], [5.51, 1.89, 4.1], [8.36, 3.79, 6.58], [3.05, 6.19, 2.49], [0.62, 7.11, 8.9], [2.59, 0.0, 1.82], [6.72, 5.15, 4.42], [5.37, 5.98, 7.08], [6.52, 7.42, 7.27], [1.64, 8.42, 0.58], [1.92, 1.4, 5.6], [9.04, 9.63, 7.17], [6.21, 0.2, 3.14], [6.11, 3.87, 3.38], [8.03, 3.31, 1.11], [7.42, 4.22, 9.22], [2.89, 4.88, 9.42], [6.69, 8.55, 4.29], [4.08, 8.33, 6.28], [5.61, 4.16, 9.15], [8.14, 8.85, 0.67]], "C": [[2.7, 3.22, 3.19], [8.6, 6.2, 2.26], [0.01, 0.1, 3.53], [3.86, 9.18, 8.54], [5.39, 7.58, 0.73], [6.36, 1.61, 7.69]], "Co": [[8.07, 9.11, 2.75], [1.79, 5.59, 7.89], [4.13, 3.14, 0.24], [5.22, 2.06, 6.2], [4.48, 3.21, 2.57], [1.2, 2.95, 4.29], [7.09, 7.07, 1.29], [3.02, 4.77, 4.22], [7.37, 0.03, 8.48], [2.21, 8.6, 5.59], [7.16, 0.8, 4.79], [8.1, 4.38, 2.89], [6.3, 4.44, 1.32], [8.23, 7.45, 8.59], [5.78, 9.37, 6.77], [4.45, 5.88, 0.78], [1.94, 3.14, 8.92], [9.49, 7.51, 1.21], [4.38, 0.79, 2.48], [8.75, 5.28, 0.58], [3.48, 6.47, 6.53], [4.96, 7.68, 8.44], [1.39, 5.93, 5.42], [4.91, 1.0, 8.75], [2.02, 6.45, 0.61], [9.09, 3.22, 8.78], [1.88, 7.85, 2.57], [0.61, 0.23, 1.72], [0.35, 3.25, 1.49], [6.71, 2.15, 2.4], [4.68, 9.52, 4.69], [6.65, 2.38, 9.47], [3.53, 2.11, 4.5], [0.19, 9.22, 9.05], [0.74, 3.61, 6.65], [8.06, 1.8, 6.84], [2.93, 3.2, 6.42], [7.08, 3.21, 4.96], [2.29, 2.02, 1.78], [2.43, 8.03, 8.2], [1.08, 1.35, 7.47], [2.53, 4.39, 1.7], [3.74, 8.44, 0.78], [8.43, 1.26, 0.84], [6.21, 9.47, 1.03], [9.13, 5.44, 7.67], [0.72, 5.7, 2.88], [7.25, 5.75, 6.25], [5.12, 5.64, 3.21], [5.59, 7.19, 5.3], [8.9, 1.91, 3.29], [0.43, 7.82, 6.9], [5.3, 7.99, 2.76], [2.49, 0.67, 9.4], [0.21, 7.94, 4.3], [3.34, 0.62, 6.89], [7.74, 6.77, 3.88], [6.57, 3.66, 7.42], [5.01, 4.58, 5.54], [7.84, 8.3, 6.04], [6.51, 5.9, 8.78], [3.47, 7.12, 4.26], [1.96, 0.44, 3.75], [9.07, 4.78, 4.97], [0.06, 0.65, 5.33], [4.17, 4.57, 7.9]]}}, "density": {"method": "The volume that VASP's r²SCAN gave after the learned potential's quench.", "known_error": "Against 31 measured amorphous metals it was 3% high on average, and its root-mean-square error in a change was 9%.", "g_per_cm3": 7.9}}